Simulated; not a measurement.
{"formula": "Ti3S4", "space_group": "Cmmm", "property": "plasma frequency and Fermi velocity", "method": {"name": "r²SCAN", "program": "The DFT code and BoltzTraP2 26.3.1", "known_error": "In our tests on 28 metals, its plasma frequencies missed the measured ones by 13% in the median and were mostly too high, most of all in the magnets Fe and FeSn, at 1.7 and 2.6 times the measured."}, "notes": ["BoltzTraP2 interpolated the bands from 5130 irreducible k-points. The sums over the Fermi surface are at 300 K, without spin–orbit coupling, averaged over magnetic domains. The plasma frequency is Drude's, unscreened. All electrons are taken to have one mean free path λ, which isn't calculated. Correlations that make electrons heavier are left out.", "These are the figures of the magnetic order that is given, and can change much with that order.", "The remaining notes are on the crystal's structure and ground state.", "Without a U, r²SCAN can turn an insulating sulfide or selenide with moments into a metal, as r²SCAN did GaV₄S₈ in our tests, though most such metals had no gap in HSE06 either.", "r²SCAN can give a metal moments that are too large, or that the real one lacks, and can choose the wrong order."], "caution": "The crystal's structure or ground state is in some doubt; see the notes after the results.", "values": {"plasma_frequency_eV": 3.03, "rms_fermi_velocity_1e5_m_per_s": 3.21, "resistivity_times_mean_free_path_1e-16_ohm_m2": 18.8, "lowest_plasma_frequency_eV": 2.45, "highest_plasma_frequency_eV": 3.49, "resistivity_times_mean_free_path_along_best_axis_1e-16_ohm_m2": 14.5, "resistivity_times_mean_free_path_along_worst_axis_1e-16_ohm_m2": 27.0, "spin_polarisation_of_current_percent": 2}, "structure": {"cell": {"a": 7.068, "b": 9.735, "c": 3.482}, "sites": [["Ti", "2a", 0, 0, 0], ["Ti", "4f", 0.25, 0.25, 0.5], ["S", "4h", 0.2469, 0, 0.5], ["S", "4i", 0, 0.2558, 0]], "relaxed_in": "r²SCAN", "starting_structure": "a calculated one from the Alexandria database"}, "ground_state": {"method": "r²SCAN", "program": "dft", "energy_above_hull_meV_per_atom": 75, "magnetic_order": "ferrimagnetic", "kind_of_order_is_decided_in_this_method": false}, "notes_on_the_results": {"notes": ["The plasma frequency is 3.49 eV along c, 3.05 along b and 2.45 along a, with a root mean square of 3.03.", "The resistivity times λ is 14.5 × 10⁻¹⁶ Ω m² along c, 18.7 along b and 27.0 along a, with a harmonic mean of 18.8.", "The mean plasma frequency is 2.16 eV for the spin of the positive moments and 2.12 eV for the spin of the negative moments, which add in squares. In these sums the two spins have 0.29 and 0.29 states per eV and atom, with root-mean-square velocities of 3.25 and 3.17 × 10⁵ m/s. With one relaxation time, the current's spin polarisation is 2%, in favour of the spin of the positive moments.", "The remaining notes are on the crystal's structure and ground state.", "The crystal lies 75 meV per atom above another structure of this formula, one built by analogy with a form of Ti₃Se₄, in space group P6_3/m.", "The magnetic order is undecided, since the lowest states are too close to rank with confidence. Its opposed Ti moments are equal, as in an antiferromagnet, and it counts as ferrimagnetic only because the cell that was calculated lacks the symmetry that relates their sites in the structure that is given.", "In its magnetic order, a distortion shifts atoms by up to 0.03 Å, which is averaged out in the structure that is given."]}, "run_times": {"this_property": ["r²SCAN single point with band energies, 18 runs (14 atoms, 432 k-points, spin-polarised): from 31 s (bands at 90 k-points) to 68 s (bands at 593 k-points) on 16 vCPUs (AMD EPYC), summing to 16 min.", "BoltzTraP2, band interpolation and Boltzmann transport, 4 runs (14 atoms): from 7 s (19 bands, 90 irreducible k-points) to 25 s (20 bands, 1,780 irreducible k-points) on 4 vCPUs (AMD EPYC), summing to 48 s.", "BoltzTraP2, band interpolation and Boltzmann transport (14 atoms, 20 bands, 5,130 irreducible k-points): 80 s on 32 vCPUs (AMD EPYC).", "Together these used 5.0 vCPU-hours."]}}